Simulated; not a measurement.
{"series": "Capture at the (0/-1) level of B_Ge in germanium, alone and with a neighbouring defect", "what_changes": "the neighbour", "about": "These values are gathered from the members' own records, and the series may have further members that aren't given here. A pair of members is compared in the methods that have both. The methods disagree on it if two put it in opposite orders, each by more than any stated margin, and it's otherwise too close to tell if one is within that margin. Signs are counted likewise. A percentage is null where the mean size is within the margin. Agreement between methods doesn't show that they're right.", "quantities": [{"quantity": "the level above the valence band, in eV", "methods_and_checks": ["DFT, in supercells of 120 to 224 sites, with the screened hybrid HSE06, r²SCAN with 1/ε∞ of exact exchange (DD-r²SCAN), the middle-range hybrid HISS and plain r²SCAN. Each has its own band edges and its own curves, along the line between the two charges' minima. A small v is a vacancy. HSE06's levels passed their lab check, missing 55 measured ones, mostly in Si, Ge and GaN, by 0.13 eV on average (10% of the gap), while HISS's and r²SCAN's failed it. HSE06's differences within a host missed by 0.14 eV, nearly their own mean size, its only three in oxides were about 0.4 eV too shallow, and no gate oxide or silicon nitride was checked."], "members": [{"member": "B_Ge–v_Ge", "note": "Its own record has further notes.", "HSE06": 0.15, "HISS": 0.38}, {"member": "B_Ge–N_Ge", "note": "Its own record has further notes.", "HSE06": 0.6, "DD-r²SCAN": 0.48, "HISS": 0.78, "r²SCAN": 0.35}], "agreement": {"margin": 0.03, "all methods": {"on_each_member's_sign": {"agree": 2, "disagree": 0}, "on_each_pair's_order": {"agree": 1, "disagree": 0}}, "HISS against HSE06": {"on_each_member's_sign": {"agree": 2, "disagree": 0}, "on_each_pair's_order": {"agree": 1, "disagree": 0}, "mean_difference": 0.205, "mean_absolute_difference_as_percent_of_the_mean_size": 54.7, "mean_absolute_difference_in_changes_between_members_as_percent_of_their_mean_size": 11.1}}}, {"quantity": "the mean of the two charges' relaxation energies, in eV", "methods_and_checks": ["DFT, in supercells of 120 to 224 sites, with the screened hybrid HSE06, r²SCAN with 1/ε∞ of exact exchange (DD-r²SCAN), the middle-range hybrid HISS and plain r²SCAN. Each has its own band edges and its own curves, along the line between the two charges' minima. A small v is a vacancy. These missed their lab check: 20 in HSE06, mostly in GaN, were too large by 0.17 eV on average (53% of their mean), as an offset and not a factor, though changes within a host were good to 28%."], "members": [{"member": "B_Ge–v_Ge", "note": "Its own record has further notes."}, {"member": "B_Ge–N_Ge", "note": "Its own record has further notes."}]}, {"quantity": "the classical barrier to capturing a hole, in eV, where the level is in the gap and the curves give one under 2.5", "methods_and_checks": ["DFT, in supercells of 120 to 224 sites, with the screened hybrid HSE06, r²SCAN with 1/ε∞ of exact exchange (DD-r²SCAN), the middle-range hybrid HISS and plain r²SCAN. Each has its own band edges and its own curves, along the line between the two charges' minima. A small v is a vacancy. These missed their lab check: half of 16 in HSE06 were 0.12 to 2.3 eV where the measured activation energy is under 0.09, so a high one doesn't show that the real capture is slow."], "members": [{"member": "B_Ge–v_Ge", "note": "Its own record has further notes. HSE06's and HISS's rest on an extended curve.", "HSE06": 0.01, "HISS": 0.06}, {"member": "B_Ge–N_Ge", "note": "Its own record has further notes. HSE06's, DD-r²SCAN's, HISS's and r²SCAN's rest on an extended curve."}]}]}